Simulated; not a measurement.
{"formula": "ErAcNpO6", "space_group": "P-31c", "property": "refractive index and optical absorption", "method": {"name": "r²SCAN by independent particles, moved to HSE06's gap, without excitons, local fields, phonons or spin–orbit coupling", "program": "our DFT code", "known_error": "We have no test on magnets or with 4f electrons held in the core, and in our tests on 54 other crystals with direct gaps over 1.2 eV, it missed the refractive index measured below the gap by 3% on average."}, "notes": ["Spin–orbit coupling, which is left out, splits a partly filled f shell, and may change the gap and this spectrum markedly.", "The onsets share the error of HSE06's gap. We have no test on such magnets, and in our tests on four magnetic dioxides of actinides HSE06 missed the measured gap by 0.3 eV on average.", "The remaining notes are on the crystal's structure and ground state.", "Er is calculated as trivalent, with its 4f electrons held in the core, so their moment and levels are left out. Its PAW file is pslibrary's, regenerated with an added f projector that was set by agreement with VASP.", "A partly filled 5f shell has several states in r²SCAN, and a calculation can end in one that is up to 0.1 eV per atom above the lowest, with another gap and another ranking of the magnetic orders.", "The ground state's moments on neptunium are the spins alone, without the orbital moments that spin–orbit coupling brings. The real moments on neptunium, and their order, may be quite different, or they may vanish.", "r²SCAN puts the filled 5f levels of neptunium too high and the empty ones too low, so the real gap may be much wider than r²SCAN's, as it was by 1.5 to 2 eV in our tests of three dioxides.", "With spin–orbit coupling a gap in r²SCAN is usually too narrow, so it needn't be nearer the real one than the gap without.", "The ground state's values with spin–orbit coupling are our DFT code's without it, plus the changes that VASP finds in r²SCAN, since our DFT code can't add it with our PAW files that hold 4f electrons in the core.", "r²SCAN can choose the wrong magnetic order, or give one to a crystal that really has none."], "caution": "Some of these results are doubtful; see the notes after them.", "structure": {"cell": {"a": 5.758, "c": 10.312}, "sites": [["Er", "2c", "1/3", "2/3", 0.25], ["Ac", "2b", 0, 0, 0], ["Np", "2d", "2/3", "1/3", 0.25], ["O", "12i", 0.0214, 0.3736, 0.6422]], "relaxed_in": "r²SCAN", "starting_structure": "a calculated one from the Alexandria database"}, "values": {"refractive_index_at_long_wavelengths": 1.97, "electronic_permittivity": 3.87, "refractive_index_at_589_nm": 2.01, "refractive_index_at_589_nm_by_polarisation": {"across c": 2.05, "along c": 1.93}, "birefringence_at_long_wavelengths": 0.107, "birefringence_at_589_nm": 0.116, "abbe_number": 31, "onset_of_direct_absorption_at_1_per_μm_eV": 3.98, "onset_above_band_gap_eV": 0.04, "onset_of_direct_absorption_at_10_per_μm_eV": 4.92, "direct_absorption_at_589_nm_per_μm": 0, "efficiency_of_an_ideal_solar_cell_0.5_μm_thick_by_direct_absorption_percent": 0.0}, "ground_state": {"method": "r²SCAN", "program": "our DFT code", "energy_above_hull_meV_per_atom": 0, "magnetic_order_without_4f_moments": "ferromagnetic", "kind_of_order_is_decided_in_this_method": false}, "notes_on_the_results": {"notes": ["Every transition is moved up by 1.75 eV, which makes the least direct gap 3.96 eV, as in HSE06. The band gap in HSE06 is 3.94 eV, and without phonons nothing is absorbed between the two.", "The transition across r²SCAN's least direct gap, at Γ, is weak: its Kane energy 2|p|²/m is 0.02 eV, as a mean over polarisations (0.00 across c and 0.07 along c). That is summed over the 3 transitions within about 0.03 eV of the lowest. The first transition at that point whose mean Kane energy is 1 eV or more lies 1.56 eV higher.", "Some polarisation reaches 1 per μm at 3.96 eV, but from 4.09 to 4.72 eV none does, and only at 4.78 eV do they all. By axis, it is first reached at 4.78 eV across c and 3.96 eV along c. In between, the strongest absorption falls back to 0.00 per μm, at 4.26 eV.", "Up to 11 eV, the mean ε₂, smoothed by 0.1 eV, has peaks of 3.1 at 5.5 eV, 3.6 at 7.3 eV and 4.1 at 8.1 eV.", "In a magnet one shift for all transitions is crude, and those within an ion's own shell, which colour many such crystals, are missing. With Np, spin–orbit coupling could lower the edge by anything from almost nothing to about 1.2 eV, and no value from this spectrum is corrected for that. If p, d or f levels of Np form a band edge, spin–orbit coupling mixes them, which can brighten a weak or forbidden transition, though not one that parity forbids, and can shrink the spread between polarisations. The 4f electrons of Er are held in the core, so every transition from or to them is missing, and the real crystal can absorb light below these onsets. r²SCAN misplaces the f levels of Np, so the transitions from or to them are unreliable.", "A weaker band lies below the main absorption, and the onset at 1 per μm may be either's.", "The remaining notes are on the crystal's structure and ground state.", "The magnetic order is undecided, since the lowest states are too close to rank with confidence.", "The ground state's band edges weren't searched for again with spin–orbit coupling, so its gap with that may be too wide."]}, "run_times": {"this_property": ["Our DFT code, HSE06 single point with band energies, 2 runs (18 atoms, 32 k-points, bands at 1 k-point, spin-polarised): 83 s to 1.8 min each on 32 vCPUs (AMD EPYC).", "Our DFT code, PBEsol+U single point, 2 runs (18 atoms, 12 k-points, spin-polarised): 7 to 8 s each on 4 vCPUs (AMD EPYC).", "Our DFT code, PBEsol+U search for the lowest filling of the orbitals (18 atoms, 12 k-points, spin-polarised, light settings): 78 s on 4 vCPUs (AMD EPYC).", "Our DFT code, r²SCAN single point with independent-particle optics, 2 runs (18 atoms, 196 k-points, spin-polarised): 49 s (1 k-point for the optics, 86 empty bands) and 11 min (119 empty bands, k·p interpolation between the k-points) on 16 vCPUs (Intel Xeon).", "Together these used 5.0 vCPU-hours."]}}